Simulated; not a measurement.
{"formula": "V2RhIr9", "space_group": "P4/mmm", "property": "electric field gradients and quadrupole couplings", "method": {"name": "r²SCAN", "program": "dft", "known_error": "These runs use's own PAW data, which differ from the ground state's."}, "notes": ["The gradients are for atoms at rest. Vzz is the tensor's principal value of largest size. A coupling is the size of eQVzz/h, for the isotope's tabulated quadrupole moment Q (Stone, IAEA, INDC(NDS)-0833, 2021). A site's number counts its element's sites in the structure's order.", "Spin–orbit coupling is left out, which can move the gradients at and beside Ir. In our tests it moved some heavy elements' by next to nothing, and Bi's in Bi₂Se₃ by over half."], "caution": "Some of these results are doubtful; see the notes after them.", "values": {"sites": {"V": {"Vzz_1e21_V_per_m2": -0.47, "asymmetry": 0.0, "isotope": "51V", "quadrupole_coupling_size_MHz": 0.595, "highest_NQR_line_MHz": 0.127}, "Rh": {"Vzz_1e21_V_per_m2": null}, "Ir1": {"Vzz_1e21_V_per_m2": 2.54, "asymmetry": 0.0, "Vzz_axis": "along c", "isotope": "191Ir", "quadrupole_coupling_size_MHz": 50.2, "highest_NQR_line_MHz": 25.1}, "Ir2": {"Vzz_1e21_V_per_m2": -4.57, "asymmetry": 0.31, "Vzz_axis": "at right angles to c", "isotope": "191Ir", "quadrupole_coupling_size_MHz": 90.1, "highest_NQR_line_MHz": 45.8}, "Ir3": {"Vzz_1e21_V_per_m2": -5.94, "asymmetry": 0.0, "Vzz_axis": "along c", "isotope": "191Ir", "quadrupole_coupling_size_MHz": 117, "highest_NQR_line_MHz": 58.6}, "Ir4": {"Vzz_1e21_V_per_m2": -1.67, "asymmetry": 0.06, "Vzz_axis": "at right angles to c", "isotope": "191Ir", "quadrupole_coupling_size_MHz": 32.9, "highest_NQR_line_MHz": 16.5}}}, "structure": {"cell": {"a": 3.818, "c": 11.455}, "sites": [["V", "2g", 0, 0, 0.3316], ["Rh", "1a", 0, 0, 0], ["Ir", "1c", 0.5, 0.5, 0], ["Ir", "2e", 0, 0.5, 0.5], ["Ir", "2h", 0.5, 0.5, 0.3349], ["Ir", "4i", 0, 0.5, 0.1705]], "relaxed_in": "r²SCAN", "starting_structure": "a calculated one from the Alexandria database"}, "ground_state": {"method": "r²SCAN", "program": "dft", "energy_above_hull_meV_per_atom": 25, "magnetic_order": "none"}, "notes_on_the_results": {"notes": ["In 10²¹ V/m², Vzz comes out as +0.92 (asymmetry 0.00) at Rh. That isn't given as a value, since it changes much with the k-points.", "At Ir2, a coarser mesh of k-points changes the gradient by 6%.", "At Ir4, a coarser mesh of k-points changes the gradient by 6%.", "By Löwdin's projections in the DFT code, Ir1's d orbitals hold 7.89 electrons, and dxy + dx²−y² − (dxz + dyz)/2 − dz² is +0.02, with z along the axis of Vzz; Ir2's d orbitals hold 7.89 electrons, and dxy + dx²−y² − (dxz + dyz)/2 − dz² is +0.06, with z along the axis of Vzz; Ir3's d orbitals hold 7.88 electrons, and dxy + dx²−y² − (dxz + dyz)/2 − dz² is +0.04, with z along the axis of Vzz. These counts move charge from anions to cations, so they compare only between sites with like neighbours, and to about 0.03 electron. A positive imbalance makes Vzz more positive, but uneven p orbitals, which aren't counted, often outweigh it.", "The gradient at Ir1, Ir2, Ir3 and Ir4 is less sure than the known error says.", "At V, a coarser mesh of k-points may change the gradient by up to a quarter, or by 0.04 × 10²¹ V/m² where it is small."]}, "run_times": {"this_property": ["r²SCAN single point with electric field gradients (12 atoms, 1,152 k-points): 49 s on 4 vCPUs (Intel Xeon).", "r²SCAN single point with electric field gradients on a coarser k-mesh as a check (12 atoms, 486 k-points): 29 s on 4 vCPUs (Intel Xeon).", "r²SCAN single point (12 atoms, 486 k-points): 58 s on 4 vCPUs (Intel Xeon).", "Together these used 9.1 vCPU-minutes."]}}